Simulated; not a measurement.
{"formula": "CuIn2PS2", "space_group": "I-4m2", "property": "point defect", "of": {"defect": "Mg on In's site"}, "method": {"name": "HSE06 supercell at one k-point, with the atoms held where r²SCAN left them after a search in PBEsol, and corrected for its size", "program": "VASP 6.6.1, with our DFT code for the band gap and the permittivities, and pydefect 0.10.1 for the correction", "known_error": "Only two deep acceptors' levels were checked, which were 0.06 and 0.13 eV deeper than measured."}, "notes": ["Charges from +1 to −1 were calculated, in a supercell of 54 atoms whose images lie 12.0 Å apart. There, at one mean-value k-point, away from Γ, VASP relaxed eight defect structures with PBEsol, and then, with r²SCAN, the best at each charge that the defect held. A relaxation stops, often at its first step in the second functional, once it is predicted to gain under 4 meV more in the first or 8 meV in the second, and that gain is counted. One that runs out of steps may have up to 50 meV left. The size correction (after Kumagai and Oba) uses a static permittivity of 11.1 to 11.8 by axis, from our DFT code's perturbation theory with r²SCAN. That functional gives this crystal a direct gap of only 0.22 eV, so the permittivity is a rough one, from a coarse k-mesh that avoids the points of high symmetry.", "Only the nearest neighbours are listed, so longer bonds may be left out.", "A shallow level's depth isn't the hybrid's own, since the model takes its mass and permittivity from the study in r²SCAN.", "The remaining notes are on the crystal's structure and ground state.", "r²SCAN puts Cu's and Ag's filled d levels too high, so such a compound's gap is typically 0.6 to 1.1 eV too narrow, and can close."], "caution": "Some of these results are doubtful; see the notes after them.", "structure": {"cell": {"a": 4.039, "c": 16.707}, "sites": [["Cu", "2a", 0, 0, 0], ["In", "4e", 0, 0, 0.3409], ["P", "2c", 0, 0.5, 0.25], ["S", "4f", 0, 0.5, 0.5699]], "relaxed_in": "r²SCAN", "starting_structure": "a calculated one, made by putting other elements into a structure from the Materials Project or the Crystallography Open Database and relaxing it with the learned potential PET-OMat"}, "values": {"host_band_gap_eV": 0.98, "stable_charges": [0, -1], "transition_levels": [{"charges": "0/-1", "above_valence_band_eV": 0.05, "below_conduction_band_eV": 0.93, "kind": "shallow acceptor"}]}, "ground_state": {"method": "r²SCAN", "program": "our DFT code", "energy_above_hull_meV_per_atom": 16, "magnetic_order": "none"}, "notes_on_the_results": {"notes": ["VASP then ran HSE06 on two of the defect's structures and on the perfect cell, with the atoms held. Those are the states that were stable in r²SCAN or might become so, and the hybrid hasn't tested any other charge. The valence-band top is the perfect cell's highest level, moved by r²SCAN's step from its k-point to the true top, and the gap of 1.0 eV is HSE06's by our DFT code.", "As the Fermi level rises through the gap, the defect's charge goes from 0 to −1. (0/−1) is shallow: no deeper state of its hole was found, and a hydrogen-like model with a calculated band mass of 0.48 free-electron masses binds it by roughly 0.049 eV. No positive state was found to be stable in the gap.", "Counting from the valence-band top, the study from r²SCAN's energies, in the same gap, has (0/−1) shallow, about 0.049 eV from the valence-band top by a hydrogen-like model.", "At a charge of −1, it has 2 S at 2.43 Å and 2 P at 2.53 Å, where In had 2 S at 2.51 Å and 2 P at 2.53 Å.", "In HSE06 some of the charge is in a band at a charge of 0, so that state is left out.", "These further numbers aren't settled. A state at a charge of 0 isn't counted, since some of the charge is in a band. If it is counted, then by HSE06's own states, at 0 and −1, (0/−1) lies 0.14 eV above the valence-band top. The energy of so spread a hole depends on the cell. At its one k-point, the perfect crystal's highest filled level lies 0.12 eV below the valence-band top, and the hole gains up to 0.11 eV by exchange with itself."]}, "run_times": {"this_property": ["Our DFT code, r²SCAN single point (6 atoms, 64 k-points): 7 s on 4 vCPUs (AMD EPYC).", "Our DFT code, HSE06 single point with band energies, 2 runs (6 atoms, 147 k-points): 39 s (bands at 1 k-point) and 53 s (bands at 3 k-points) on 16 vCPUs (AMD EPYC).", "Our DFT code, HSE06 single point (6 atoms, 147 k-points): 48 s on 16 vCPUs (Intel Xeon).", "Our DFT code, r²SCAN single point with band energies (6 atoms, 147 k-points, bands at 4 k-points): 7 s on 4 vCPUs (AMD EPYC).", "Our DFT code, r²SCAN DFPT permittivity and Born charges with their ground state (6 atoms, 64 k-points): 2.6 min on 4 vCPUs (AMD EPYC).", "Our DFT code, r²SCAN DFPT Γ-point phonons with their ground state (6 atoms, 64 k-points): 11 min on 4 vCPUs (AMD EPYC).", "pydefect, finite-size charge corrections, 8 runs: 2 to 3 s each on 4 vCPUs, summing to 17 s.", "Its runs, timed or not, include those on the perfect crystal, and the semilocal search for the defect's structures."]}}